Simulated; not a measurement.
{"conductor": "Ta (bcc)", "space_group": "Im-3m (229)", "shape": "a free-standing wire along [100]", "atoms_in_the_bare_cut's_repeat": "Ta33", "nominal_diameter_nm_at_r²SCAN's_lattice": 1.52, "series": ["The wires of Ta (bcc) along [100]"], "about": "The ballistic conductance counts the channels that are open along the current, with the atoms at rest. It's the most that this perfect periodic structure could pass, with ideal contacts, and isn't a resistivity: a real line conducts far less once it's longer than a mean free path, and roughness can scatter its surface's states most.", "method": "Plane-wave PAW DFT in VASP, in r²SCAN, PBEsol, RPBE and PBEsol+SOC, at 450 eV, with the datasets Ta_pv, about 11 Å of vacuum and no dipole correction. The structure is r²SCAN's, and in PBEsol and RPBE it's scaled evenly to that method's own bulk volume, without being relaxed again. PBEsol+SOC adds spin–orbit coupling to PBEsol's converged potential, without further self-consistency. The self-consistent run, which gives the work function, has a Gaussian smearing of 0.06 eV, and k-points that span 60 Å or more. In its fixed potential we took the bands and their slopes at 57 k-points in r²SCAN, on a mesh that is 3 times as fine near the Fermi level. Our own script then continued each level linearly across its cell of that mesh, found the chemical potential at 300 K, and averaged the number of open channels over the electrons' energies. The bulk's values are calculated likewise, along the same direction. The nominal diameter and cross-section are those of a cylinder that holds the conductor's atoms at the bulk's mean volume for an atom. The excess energy is at 0 K, over as much of the bulk crystal as its atoms make. 1 fΩ m² is 10⁻¹⁵ Ω m², and one quantum is 77.5 µS.", "structure_found_by": "Of the round cuts of about this diameter through the crystal, we took the one that breaks the fewest bonds for its girth, by a count of bonds and not by DFT. It keeps r²SCAN's bulk lattice along its axis, in the shortest repeat. PBEsol relaxed all its atoms, both as cut and from a shaken start with no symmetry. The shaken one ended no lower, to within 10 meV, so r²SCAN then relaxed the other. Longer repeats and other packings weren't searched, so it needn't be the lowest form, and a real wire might reconstruct or break up. r²SCAN's relaxation has 0.1 eV of smearing, and k-points that span 40 Å or more. With those it also tried a start with parallel moments and one with mixed signs. No moment of 0.1 μB stayed that lowers the cell by 3 meV. r²SCAN's final run at that structure had no spin and a conductance along [100] of 1.18 per fΩ m². Another start ended 6 meV lower, with a largest moment of 0.09 μB and a conductance along [100] of 1.13 per fΩ m². On k-points that span 150 Å, a new start gained 3.5 meV at best. We then relaxed it once more, from that other start, with those k-points and the final run's smearing, and with each stage taking the last one's density. It then lay 5 meV below the first of those two states. The results are all at this last structure, where the other methods start from its moments, and take a start from larger ones only if it ends over 3 meV lower. Another magnetic order may be lower still.", "tests": "Our sums gave free electrons' exact conductance within 1% in one, two and three dimensions, but they can miscount at a node or a small gap, usually upwards, unless the mesh there is very fine. Several metals' bulk conductances are within about 1% of those that a second code, our DFT code, gave by another method, and CoSi's and CuAl2's within 3%. A finer mesh moved most tested bulks' by at most about 1%. In six wires, of Cu, Ru, Mo, NiAl, CoSi and NbAs, a cutoff of 600 eV, 5 Å more vacuum or denser k-points in the self-consistent run moved r²SCAN's conductance by at most 1.3%, its excess energy by 0.2% and its work function by 0.09 eV (2%). Two other settings matter more. ", "lab_check": "The conductance hasn't been checked against measurements. The work functions missed our check, on 24 clean faces of ten elements, in films of 1.5 nm or more, against Derry, Kern and Worth's recommended values (as arXiv:1902.07811 quotes them). On average r²SCAN's were 0.28 eV (5.9%) off, PBEsol's 0.20 eV (4.2%) and RPBE's 0.41 eV (8.7%), mostly too low, where our mark was 5%. Their changes between faces were 38 to 43% off, against a mark of 35%, though about 89% had the right sign.", "doubts": ["Some of these results are doubtful; see the notes after them."], "results": {"r²SCAN": {"ballistic_conductance_along": {"[100]": {"in_quanta_of_2e2_over_h": 26.3, "per_area_of_the_cross_section_per_fOhm_m2": 1.13, "the_bulk's_per_fOhm_m2": 1.76, "over_the_bulk's": 0.64, "quanta_with_the_chemical_potential_shifted_by_eV": {"-0.2": 25.9, "-0.1": 25.7, "+0.1": 25.9, "+0.2": 24.6}, "percent_in_the_up_spin": 51, "conductivity_over_the_bulk's_if_all_states_had_one_lifetime": 0.428}}, "density_of_states_at_the_chemical_potential_per_eV_and_atom_of_the_conductor": 1.08, "the_bulk's_density_of_states": 1.22, "work_function_eV": 4.08, "excess_energy_eV_per_atom": 0.807, "excess_energy_per_nominal_surface_J_m2": 2.71, "moments_in_the_atoms'_spheres_muB": {"least": -0.1, "most": 0.05, "sum": 0.12}}, "PBEsol": {"lengths_scaled_by": 0.992, "ballistic_conductance_along": {"[100]": {"in_quanta_of_2e2_over_h": 26.7, "per_area_of_the_cross_section_per_fOhm_m2": 1.17, "the_bulk's_per_fOhm_m2": 1.85, "over_the_bulk's": 0.63, "quanta_with_the_chemical_potential_shifted_by_eV": {"-0.2": 26.9, "-0.1": 24.7, "+0.1": 26.2, "+0.2": 25.1}, "conductivity_over_the_bulk's_if_all_states_had_one_lifetime": 0.409}}, "density_of_states_at_the_chemical_potential_per_eV_and_atom_of_the_conductor": 1.19, "the_bulk's_density_of_states": 1.26, "work_function_eV": 4.17, "excess_energy_eV_per_atom": 0.82, "excess_energy_per_nominal_surface_J_m2": 2.8, "moments_in_the_atoms'_spheres_muB": "none"}, "RPBE": {"lengths_scaled_by": 1.0092, "ballistic_conductance_along": {"[100]": {"in_quanta_of_2e2_over_h": 26.9, "per_area_of_the_cross_section_per_fOhm_m2": 1.13, "the_bulk's_per_fOhm_m2": 1.74, "over_the_bulk's": 0.65, "quanta_with_the_chemical_potential_shifted_by_eV": {"-0.2": 25.8, "-0.1": 25.7, "+0.1": 26.1, "+0.2": 24.5}, "conductivity_over_the_bulk's_if_all_states_had_one_lifetime": 0.422}}, "density_of_states_at_the_chemical_potential_per_eV_and_atom_of_the_conductor": 1.29, "the_bulk's_density_of_states": 1.33, "work_function_eV": 3.93, "excess_energy_eV_per_atom": 0.718, "excess_energy_per_nominal_surface_J_m2": 2.36, "moments_in_the_atoms'_spheres_muB": "none"}, "PBEsol+SOC": {"lengths_scaled_by": 0.992, "ballistic_conductance_along": {"[100]": {"in_quanta_of_2e2_over_h": 25.4, "per_area_of_the_cross_section_per_fOhm_m2": 1.11, "the_bulk's_per_fOhm_m2": 1.86, "over_the_bulk's": 0.595, "quanta_with_the_chemical_potential_shifted_by_eV": {"-0.2": 26.5, "-0.1": 24.4, "+0.1": 25.4, "+0.2": 23.5}, "conductivity_over_the_bulk's_if_all_states_had_one_lifetime": 0.379}}, "density_of_states_at_the_chemical_potential_per_eV_and_atom_of_the_conductor": 1.2, "the_bulk's_density_of_states": 1.3}}, "agreement_on_the_conductance_per_area": {"[100]": {"range_across_methods_as_percent_of_their_mean": 5, "it_is": "below the bulk's in every method"}}, "inside_the_wire": {"about": "In r²SCAN. The shares of the conductance along [100] weigh each state by its projections on the atoms' spheres, which favour d orbitals.", "a_bond_joins_atoms_of_the_ideal_cut_within_A": 3.44, "percent_of_the_bulk's_bonds_lost": 19, "mean_change_in_a_bond's_length_percent": -1.7, "widest_distance_across_between_nuclei_A": 14.3, "percent_of_atoms_that_lost_a_bond": 61, "percent_of_the_conductance_on_those": 61}, "structure_in_r²SCAN": {"repeat_A": [[3.3087, 0.0, 0.0]], "currents'_directions": {"[100]": [1.0, 0.0, 0.0]}, "atoms_A": [["Ta", 0.0, 5.751, 10.692], ["Ta", 1.654, 5.769, 13.028], ["Ta", 1.654, 8.087, 10.709], ["Ta", 0.0, 8.07, 13.011], ["Ta", 1.654, 3.41, 10.733], ["Ta", 1.654, 5.792, 8.352], ["Ta", 0.0, 3.424, 13.045], ["Ta", 0.0, 8.103, 8.365], ["Ta", 0.0, 5.755, 15.362], ["Ta", 0.0, 10.421, 10.696], ["Ta", 0.0, 3.492, 8.434], ["Ta", 1.654, 8.073, 15.344], ["Ta", 1.654, 10.403, 13.015], ["Ta", 1.654, 3.458, 15.339], ["Ta", 1.654, 10.397, 8.4], ["Ta", 0.0, 1.157, 10.746], ["Ta", 0.0, 5.805, 6.098], ["Ta", 1.654, 1.125, 13.024], ["Ta", 0.0, 10.378, 15.319], ["Ta", 1.654, 8.083, 6.066], ["Ta", 1.654, 1.224, 8.42], ["Ta", 1.654, 3.478, 6.165], ["Ta", 1.654, 5.767, 17.665], ["Ta", 1.654, 12.723, 10.708], ["Ta", 0.0, 8.068, 17.654], ["Ta", 0.0, 1.286, 15.188], ["Ta", 0.0, 12.713, 13.009], ["Ta", 0.0, 10.247, 6.228], ["Ta", 0.0, 3.604, 17.503], ["Ta", 0.0, 12.561, 8.545], ["Ta", 1.654, 10.217, 17.495], ["Ta", 1.654, 12.553, 15.159], ["Ta", 0.0, 1.356, 6.297]], "their_moments_muB": [0.0, 0.0, 0.0, 0.0, 0.0, 0.0, 0.0, 0.0, 0.0, 0.0, 0.0, 0.0, 0.0, -0.01, -0.01, -0.02, -0.02, 0.01, 0.0, 0.01, -0.01, -0.01, 0.01, 0.01, 0.02, 0.05, 0.02, 0.05, 0.05, 0.05, 0.01, 0.01, -0.1]}, "notes_on_the_results": {"doubts": ["It has moments in r²SCAN, unlike the bulk in these runs. r²SCAN tends to overestimate a metal's moments, so they may be too large or spurious.", "The methods differ by over half on the largest moment, which is part of their spread.", "In r²SCAN two starts ended in different states of the spins, and this is the lowest that we found."]}, "run_times": ["r²SCAN relaxation of a bulk crystal, in VASP, 2 runs (1 atoms): 11 to 31 s each on 16 vCPUs (AMD EPYC, Intel Xeon).", "r²SCAN bands of a bulk crystal, in VASP (1 atoms): 319 s on 16 vCPUs (Intel Xeon).", "PBEsol relaxation of a bulk crystal, in VASP, 2 runs (1 atoms): 5 to 12 s each on 16 vCPUs (AMD EPYC, Intel Xeon).", "PBEsol bands of a bulk crystal, in VASP (1 atoms): 77 s on 16 vCPUs (AMD EPYC).", "RPBE relaxation of a bulk crystal, in VASP, 2 runs (1 atoms): 8 to 14 s each on 16 vCPUs (AMD EPYC).", "RPBE bands of a bulk crystal, in VASP (1 atoms): 88 s on 16 vCPUs (AMD EPYC).", "PBEsol bands with spin–orbit coupling of a bulk crystal, in VASP (1 atoms): 309 s on 16 vCPUs (Intel Xeon).", "PBEsol relaxation of a wire, in VASP, 2 runs (33 atoms): 1,977 to 3,629 s each on 32 vCPUs (AMD EPYC, Intel Xeon).", "r²SCAN relaxation of a wire, in VASP (33 atoms): 3,215 s on 32 vCPUs (Intel Xeon).", "r²SCAN single point of a wire, in VASP, 7 runs (33 atoms): 1,730 to 37,440 s each on 32 vCPUs (AMD EPYC, Intel Xeon).", "r²SCAN bands of a wire, in VASP, 2 runs (33 atoms): 5,573 to 10,326 s each on 32 vCPUs (AMD EPYC, Intel Xeon).", "r²SCAN single point of a bulk crystal, in VASP (1 atoms): 61 s on 16 vCPUs (Intel Xeon).", "PBEsol bands of a wire, in VASP, 2 runs (33 atoms): 3,738 to 7,174 s each on 32 vCPUs (AMD EPYC).", "PBEsol single point of a bulk crystal, in VASP (1 atoms): 25 s on 16 vCPUs (AMD EPYC).", "RPBE bands of a wire, in VASP, 2 runs (33 atoms): 3,629 to 5,755 s each on 32 vCPUs (Intel Xeon).", "RPBE single point of a bulk crystal, in VASP (1 atoms): 13 s on 16 vCPUs (Intel Xeon).", "PBEsol bands with spin–orbit coupling of a wire, in VASP, 2 runs (33 atoms): 13,249 to 14,825 s each on 32 vCPUs (AMD EPYC, Intel Xeon).", "r²SCAN relaxation and then bands of a wire, in VASP (33 atoms): 19,832 s on 32 vCPUs (AMD EPYC).", "PBEsol single point of a wire, in VASP (33 atoms): 1,028 s on 32 vCPUs (Intel Xeon).", "RPBE single point of a wire, in VASP (33 atoms): 1,208 s on 32 vCPUs (AMD EPYC)."]}